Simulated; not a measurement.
{"formula": "Tl2HgNpCl6", "space_group": "R3", "property": "band gap", "method": {"name": "HSE06, without phonons or spin–orbit coupling", "program": "dft", "known_error": "We have no test on such magnets, and in our tests on four magnetic dioxides of actinides HSE06 missed the measured gap by 0.3 eV on average."}, "notes": ["The least direct gap is taken within one spin.", "Spin–orbit coupling, which is left out, splits a partly filled f shell, and may change this gap markedly.", "Coordinates of k are in the reciprocal axes of the conventional cell.", "The remaining notes are on the crystal's structure and ground state.", "A partly filled 5f shell has several states in r²SCAN, and a calculation can end in one that is up to 0.1 eV per atom above the lowest, with another gap and another ranking of the magnetic orders.", "The ground state's moments on neptunium are the spins alone, without the orbital moments that spin–orbit coupling brings. The real moments on neptunium, and their order, may be quite different, or they may vanish.", "r²SCAN puts the filled 5f levels of neptunium too high and the empty ones too low, so the real gap may be much wider than r²SCAN's, as it was by 1.5 to 2 eV in our tests of three dioxides.", "r²SCAN+rVV10 can choose the wrong magnetic order, or give one to a crystal that really has none."], "caution": "The crystal's structure or ground state is in some doubt; see the notes after the results.", "structure": {"cell": {"a": 7.278, "c": 23.024}, "sites": [["Tl", "3a", 0, 0, 0], ["Tl", "3a", 0, 0, 0.4609], ["Hg", "3a", 0, 0, 0.1492], ["Np", "3a", 0, 0, 0.6335], ["Cl", "9b", 0.0901, 0.765, 0.5672], ["Cl", "9b", 0.0983, 0.3398, 0.3656]], "relaxed_in": "r²SCAN+rVV10", "starting_structure": "a calculated one from the Alexandria database"}, "values": {"band_gap_eV": 2.71, "gap_type": "indirect", "valence_top_at": "Γ", "conduction_bottom_at": "zone-boundary point k = (0, 0.5, 1)", "least_direct_gap_eV": 2.76, "least_direct_gap_at": "zone-boundary point k = (0.5, 0, 0.5)", "band_gap_with_spin_orbit_eV": null}, "ground_state": {"method": "r²SCAN+rVV10", "program": "dft", "energy_above_hull_meV_per_atom": 104, "band_gap_eV": 1.7, "band_gap_with_spin_orbit_eV": 1.56, "magnetic_order": "ferromagnetic", "kind_of_order_is_decided_in_this_method": false}, "notes_on_the_results": {"notes": ["Both edges belong to the majority spin.", "HSE06 with spin–orbit coupling isn't set up here for magnets. The change that the coupling makes in r²SCAN+rVV10 would leave a gap of 2.58 eV, but what it does to this partly filled shell there needn't hold in HSE06.", "The remaining notes are on the crystal's structure and ground state.", "The crystal's relaxation moved far from the starting structure.", "The magnetic order is undecided, since the lowest states are too close to rank with confidence. The spins lie 7.3 Å or more apart and hardly couple, so they would be paramagnetic at all but the lowest temperatures.", "The gap depends on the order: in r²SCAN+rVV10 and on the same k-points, another state, with opposed spins and no net moment, has a gap that is 0.09 eV wider."]}, "run_times": {"this_property": ["HSE06 single point with band energies, 2 runs (10 atoms, 25 k-points, bands at 4 k-points, spin-polarised): 2.7 to 3.2 min each on 16 vCPUs.", "PBEsol+U single point, 3 runs (10 atoms, 2×2×2 k-mesh, spin-polarised): 9 to 65 s each on 4 vCPUs (Intel Xeon), summing to 89 s.", "PBEsol+U search for the lowest filling of the orbitals (10 atoms, 2×2×2 k-mesh, spin-polarised, light settings): 2.2 min on 4 vCPUs (Intel Xeon).", "Together these used 1.8 vCPU-hours."]}}